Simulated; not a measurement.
{"formula": "Hg4TeS3", "space_group": "Pmn2_1", "property": "lattice thermal conductivity", "of": {"temperature_K": 300}, "method": {"name": "the phonons' Boltzmann equation with three-phonon, four-phonon and isotope scattering but none by electrons, and wave-like tunnelling between branches, on forces from r²SCAN+rVV10", "program": "The DFT code, phono3py 4.13 and FourPhonon 1.3, with our own scripts for the force constants", "known_error": "In our tests near 300 K, some in PBEsol, crystals that were too anharmonic for this method or had imaginary modes came out at 0.3 to 4 times the measured value."}, "notes": ["Te and S are ordered here on sites with like surroundings, over which a real sample may mix them at random. The conductivity is the ordered model's. Scattering by disorder is left out, so the disordered alloy's may be several times lower, above all where it mixes unlike masses.", "An element's sites are numbered in the order in which the structure lists them.", "The supercells' electrons are smeared by 0.2 eV, which weakens any anomaly that comes from the Fermi surface.", "Wavevectors q are in the reciprocal axes of the conventional cell.", "The values leave out spin–orbit coupling."], "caution": "Some of these results are doubtful; see the notes after them.", "structure": {"cell": {"a": 8.534, "b": 7.395, "c": 7.014}, "sites": [["Hg", "2a", 0, 0.1493, 0], ["Hg", "2a", 0, 0.8071, 0.4663], ["Hg", "4b", 0.2368, 0.656, 0.9555], ["Te", "2a", 0, 0.1641, 0.5985], ["S", "2a", 0, 0.8191, 0.0993], ["S", "4b", 0.2459, 0.3345, 0.0929]], "relaxed_in": "r²SCAN+rVV10", "starting_structure": "a calculated one from the Alexandria database"}, "values": {"conductivity_W_per_m_K": null}, "ground_state": {"method": "r²SCAN+rVV10", "program": "dft", "energy_above_hull_meV_per_atom": 46, "magnetic_order": "none"}, "notes_on_the_results": {"notes": ["The conductivity isn't settled, since at 300 K the calculated widths of its phonons are on average 15.7% of their frequencies, counting none as over 100%, and we trust this perturbation theory only up to 8%. Without four-phonon scattering, whose calculated rates are unsure once they are so high, the mean width would be 6.2%. The fitted force constants give no imaginary phonon.", "The solution itself came to 0.31 W/(m K), as a mean over directions. That and the figures below may be far off, and count as no values. In our tests, crystals that were too anharmonic mostly came out at 0.4 to 0.9 times their measured conductivities, but CuI at 4 times. The force constants were fitted to the forces in 86 randomly displaced supercells, without the long-range forces of Born charges, which need a gap.", "By direction, the solution came to 0.31 W/(m K) along a, 0.30 along b and 0.33 along c.", "In r²SCAN+rVV10 the crystal has no gap, or one of under 0.1 eV. Heat that electrons carry, which is most of a good metal's, is left out, and so is their scattering of phonons. In our test, InAs, InSb and black phosphorus, whose calculated gaps are under 0.1 eV, came within 13% of their measured conductivities. Cu, TiC and θ-TaN came within 15% of the lattice's part in published calculations that have that scattering, but W was 4 times as high. Al was about 2 to 3.5 times as high as published even without it. TiN, HfN, TaC and NbC, which were checked for their high values, were 4 to 9 times as high as published lattice parts.", "The heat capacity is 1.43 MJ/(m³ K). In displacements as large as classical thermal motion's, the cubic forces are 27% of the harmonic ones. The strongest bonds set that figure, which says little of a loosely held atom. Over all the modes, most of which carry little heat, the phonons' widths are on average 15.7% of their frequencies, and would be 6.2% without four-phonon scattering. Four-phonon collisions make 48% of the scattering of those that carry the heat.", "Half of the heat is carried by phonons below 58 cm⁻¹, and nine tenths below 84, in a spectrum that reaches 275 and whose widest gap runs from 138 to 200. Half is carried by free paths of over 2.6 nm, in modes that hold 2.1% of the heat capacity. Half is carried by phonons that are faster than 1.4 km/s, and half by those that live longer than 1.6 ps. These medians follow whichever modes still carry the heat, so more scattering can raise them.", "By frequency, in steps of 20 cm⁻¹ from zero, the shares of the heat are 18, 12, 23, 33, 9, 0 and 1%, with 5% above 140. By branch, counted from the lowest at each wavevector, the first 6 carry 5, 9, 1, 1, 3 and 1%, and the other 42 together 81%.", "These are the 8 modes with the largest shares of the heat on this mesh of 441 wavevectors, each with its number of equivalent wavevectors, its frequency, speed and lifetime, and their joint share: branch 2 at q = (0, 1/7, 0), ×2, 8 cm⁻¹, 1.1 km/s, 25 ps, 1.8%; branch 2 at q = (0, 0, 1/9), ×2, 6 cm⁻¹, 1.1 km/s, 28 ps, 1.5%; branch 2 at q = (1/7, 1/7, 0), ×4, 10 cm⁻¹, 1.1 km/s, 12 ps, 1.3%; branch 17 at q = (2/7, 1/7, 1/3), ×8, 57 cm⁻¹, 2.2 km/s, 2.0 ps, 1.2%; branch 17 at q = (1/7, 2/7, 1/3), ×8, 59 cm⁻¹, 2.1 km/s, 2.1 ps, 1.2%; branch 17 at q = (3/7, 1/7, 2/9), ×8, 58 cm⁻¹, 2.2 km/s, 1.9 ps, 1.1%; branch 17 at q = (1/7, 1/7, 1/3), ×8, 52 cm⁻¹, 2.4 km/s, 1.7 ps, 1.1%; branch 17 at q = (2/7, 2/7, 2/9), ×8, 56 cm⁻¹, 2.2 km/s, 1.8 ps, 1.1%. The modes nearest Γ also stand for the longer waves that the mesh misses, so their shares, and those of the lowest frequencies, depend on the mesh. The four-phonon rates are sampled at random, so the lifetime and share of a mode that is scattered mostly that way can be far off.", "It would be 121% higher without four-phonon scattering, the same with one isotope of each element, and the same by relaxation times, which treat every collision as resisting the flow. The rise without four-phonon scattering is more than those collisions' share suggests, partly since it rests on modes with little other scattering, which are sampled coarsely. Tunnelling between modes gives 50% of it, or 0.15 W/(m K), which is left out of the shares of the heat above. Our own correction for the longest sound waves, which phono3py's mesh samples poorly, gives 3% of the conductivity. In grains of 100 nm, whose walls scatter every phonon, it is 0.30 W/(m K), or 97% as much. Of the heat in those grains, tunnelling aside, half is carried below 59 cm⁻¹ and nine tenths below 84, and the lowest three branches carry 13%. With the bulk crystal's tunnelling, the conductivity within such a grain is 0.30 W/(m K) along a, 0.29 along b and 0.32 along c. Tunnelling isn't calculated again for the mean values without four-phonon scattering, with one isotope of each element and in grains, but is held at 0.15 W/(m K).", "By the fitted force constants, the lowest optical mode at Γ is 11 cm⁻¹, moving the atoms mostly along a, with 89% of its kinetic energy on Hg (41% on Hg3 and 29% on Hg1); and the lowest mode of the waves that double the cell, at q = (0, 1/2, 0), is 10 cm⁻¹, with 89% of its kinetic energy on Hg (54% on Hg3 and 34% on Hg1). Under 40 cm⁻¹ the fit can be off by tens of cm⁻¹, and can hide a weak instability.", "At 300 K its phonons are strongly damped. Heat then also shifts their frequencies, which is left out, and can change the value by a third or more.", "In its harmonic spectrum, by frozen waves, a mode at Γ or on the zone's boundary is too soft, beside the calculation's noise, to be sure of its frequency or that it's real.", "The remaining notes are on the crystal's structure and ground state.", "The ground state's bands, in r²SCAN+rVV10, touch or overlap only slightly, and that functional can close a real gap."]}, "run_times": {"this_property": ["Drawing of randomly displaced supercells: 3 s on 4 vCPUs (AMD EPYC).", "r²SCAN+rVV10 single point, 90 runs: from 31 s (48 atoms, 18 k-points) to 2.2 min (80 atoms, 18 k-points) on 16 vCPUs, summing to 1.8 h.", "phono3py and FourPhonon, phonon Boltzmann transport with three-phonon scattering and randomly sampled four-phonon processes, after a fit of force constants to given forces (16 atoms, 441 three-phonon q-points): 3.3 min on 16 vCPUs (Intel Xeon).", "Together these used 30 vCPU-hours."]}}